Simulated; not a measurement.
{"formula": "BaLaAuTe2Se", "space_group": "Cmcm", "property": "Mössbauer parameters", "of": {"nucleus": "197Au"}, "method": {"name": "r²SCAN+rVV10", "program": "dft", "known_error": "Those of linear gold(I) were 11 to 38% too small, and those of square-planar gold(III) up to 1.9 mm/s off, most of all where the measured one is near zero."}, "notes": ["Spin–orbit coupling is left out, which can move the gradients at and beside Au and Te. In our tests it moved some heavy elements' by next to nothing, and Bi's in Bi₂Se₃ by over half.", "The remaining notes are on the crystal's structure and ground state.", "Without spin–orbit coupling, a narrow gap in r²SCAN+rVV10 of a compound of Sb, Te, Hg or Tl can be too wide as well as too narrow.", "With spin–orbit coupling a gap in r²SCAN+rVV10 is usually too narrow, so it needn't be nearer the real one than the gap without."], "values": {"sites": {"Au": {"isomer_shift_mm_per_s": null, "quadrupole_splitting_mm_per_s": -0.95, "Vzz_1e21_V_per_m2": -8.68, "asymmetry": 0.41, "Vzz_axis": "along c"}}}, "structure": {"cell": {"a": 4.509, "b": 14.891, "c": 11.219}, "sites": [["Ba", "4c", 0, 0.2661, 0.25], ["La", "4a", 0, 0, 0], ["Au", "4c", 0, 0.5305, 0.25], ["Te", "8f", 0, 0.3518, 0.5605], ["Se", "4c", 0, 0.9263, 0.25]], "relaxed_in": "r²SCAN+rVV10", "starting_structure": "a calculated one from the Open Quantum Materials Database"}, "ground_state": {"method": "r²SCAN+rVV10", "program": "dft", "energy_above_hull_meV_per_atom": 19, "magnetic_order": "none"}, "notes_on_the_results": {"notes": ["The parameters are for atoms at rest. Velocities are for the γ ray of 77.3 keV. The splitting has the sign of eQVzz, for the ground level's tabulated quadrupole moment Q of +547 mb (Stone, IAEA, INDC(NDS)-0833, 2021).", "At Au the isomer shift comes out as −0.99 mm/s.", "By Löwdin's projections in the DFT code, Au's d orbitals hold 9.76 electrons, and dxy + dx²−y² − (dxz + dyz)/2 − dz² is +0.02, with z along the axis of Vzz. These counts move charge from anions to cations, so they compare only between sites with like neighbours, and to about 0.03 electron. A positive imbalance makes Vzz more positive, but uneven p orbitals, which aren't counted, often outweigh it.", "The isomer shift is against a source in Pt, from the density at the nucleus by a straight line that is fitted to the measured shifts of 12 sites. It misses those by nearly a fifth of their range, so the shift isn't given as a value."]}, "run_times": {"this_property": ["r²SCAN+rVV10 single point with electric field gradients (12 atoms, 120 k-points): 70 s on 4 vCPUs (Intel Xeon).", "r²SCAN+rVV10 single point (12 atoms, 120 k-points): 44 s on 4 vCPUs (AMD EPYC).", "Together these used 7.6 vCPU-minutes."]}}